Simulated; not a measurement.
{"formula": "Sc6MnNi5", "space_group": "Pmma", "property": "orbital make-up of the electronic states", "method": {"name": "r²SCAN, with Löwdin's projections of the states", "program": "our DFT code", "known_error": "In our tests on 61 crystals, our DFT code and VASP agreed within 0.05 eV on a centre and 1 point on a share nine times in ten, but another choice of orbitals often changes a share by 10 to 60% of itself, and typically moves a centre by 0.1 eV, or by 0.3 for an early metal's d and 0.7 for a metal's p."}, "notes": ["Our DFT code projects the states on free atoms' orbitals, made orthogonal by Löwdin's method, and our own script averages over energy, so counts and shares are approximate.", "A shell's centre is the mean energy of the middle 80% of its filled states, over all its element's atoms, and its marks are the means around their 10% and 90% points. Its count includes its share of the bonds, so a formally empty shell has one too.", "Energies are from the Fermi level, and states are counted down to −12 eV, or −17 for Sc 3d. A shell may have gaps between its marks, so its centre is a mean and needn't be a level. Weight in a distant band can pull a mark far out, and the centre too.", "Densities of states are of both spins, and are converged to about 5%, except beside narrow peaks and in dips. Those at the Fermi level are averaged over about 0.1 eV, so beside a steep edge they take in its tail.", "The rest of the states lies in shells that aren't named, such as most elements' outer s, or in no orbital, as between the atoms. Most metals' empty p shells aren't projected on, so their neighbours' counts and shares take in part of that weight.", "The d shell of Sc is wide enough to take in part of the neighbours' states, so its weight in the filled states and at the Fermi level can be too high.", "The remaining notes are on the crystal's structure and ground state.", "r²SCAN can give a metal moments that are too large, or that the real one lacks, and can choose the wrong order."], "structure": {"cell": {"a": 4.493, "b": 6.384, "c": 13.58}, "sites": [["Sc", "4k", 0.25, 0.2532, 0.0775], ["Sc", "4k", 0.25, 0.256, 0.421], ["Sc", "4k", 0.25, 0.2642, 0.7482], ["Mn", "2e", 0.25, 0, 0.2472], ["Ni", "2e", 0.25, 0, 0.5877], ["Ni", "2e", 0.25, 0, 0.8959], ["Ni", "2f", 0.25, 0.5, 0.2479], ["Ni", "2f", 0.25, 0.5, 0.5802], ["Ni", "2f", 0.25, 0.5, 0.9154]], "relaxed_in": "r²SCAN", "starting_structure": "a calculated one from the Alexandria database"}, "values": {"filled_shells": {"Sc 3d": {"electrons_per_atom": 2.0, "centre_eV": -2.08, "lower_mark_eV": -3.8, "upper_mark_eV": -0.4}, "Mn 3d": {"electrons_per_atom": 5.5, "centre_eV": -3.51, "lower_mark_eV": -4.1, "upper_mark_eV": -1.5}, "Ni 3d": {"electrons_per_atom": 8.9, "centre_eV": -2.13, "lower_mark_eV": -2.9, "upper_mark_eV": -1.3}}, "states_at_the_fermi_level_per_eV_per_atom": 0.64, "mean_states_per_eV_per_atom_in_ranges_from_the_fermi_level": {"−1.5 to 0 eV": 0.65, "−0.3 to 0 eV": 0.66, "0 to 0.3 eV": 0.76, "0 to 1.5 eV": 1.06}, "shares_at_the_fermi_level_percent": {"Sc 3d": 43, "Ni 3d": 27, "Mn 3d": 6, "the rest": 25}, "states_at_the_fermi_level_per_eV_per_atom_of_its_element": {"Sc 3d": 0.54, "Mn 3d": 0.42, "Ni 3d": 0.41}}, "ground_state": {"method": "r²SCAN", "program": "our DFT code", "energy_above_hull_meV_per_atom": 40, "magnetic_order": "antiferromagnetic"}, "notes_on_the_results": {"notes": ["Within 1.5 eV of the Fermi level the density of states, per eV and atom and averaged over about 0.1 eV, is highest (1.80) at +1.20 eV. It stays above half of that from +0.38 to +1.38 eV. Within 1.5 eV of the Fermi level it is lowest (0.28) at the upper end of that range.", "The remaining notes are on the crystal's structure and ground state.", "The crystal's relaxation began in space group Cmmm with 12 atoms in the primitive cell, and didn't keep that symmetry.", "Against the structure on which the magnetic orders were first compared, the lowest one's relaxation shifts atoms by up to 0.16 Å."]}, "run_times": {"this_property": ["Our DFT code, r²SCAN single point with density of states (48 atoms, 144 k-points, 495-point k-mesh for the density of states, spin-polarised): 35 min on 16 vCPUs (Intel Xeon)."]}}